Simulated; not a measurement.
{"formula": "Ba2H3Br", "space_group": "P-3m1", "property": "surface energy and band edges", "of": {"face": "(0 0 0 1)", "termination": "half a plane of Br, with Ba at 2.31 Å beneath it as cut"}, "method": {"name": "r²SCAN on a slab, with HSE06 for the band edges that are marked so", "program": "dft", "known_error": "In our tests on ten faces, ionisation energies were on average 0.4 eV off in HSE06 and 0.8 in r²SCAN, and up to 1.1 and 1.7 too low (MgO), and seven faces' affinities 0.3 and 0.4 eV off on average, and up to 0.9 and 1.2; the surface energy is untested."}, "notes": ["The band edges are the crystal's own, and leave out the face's states in the gap.", "The cut leaves half of one plane on each side, and a face that ends in a whole plane can have very different values.", "The cut breaks 17.4 Ba–Br (3.46 Å) bonds per nm², for the two new faces together.", "The slab is bare and stoichiometric. A learned potential (PET-OMat) chose its cut and starting positions, from which r²SCAN relaxed it, with its middle held. A reconstruction may have been missed.", "The remaining notes are on the crystal's structure and ground state.", "The gap in r²SCAN is typically 20 to 30% too narrow, by our tests."], "structure": {"cell": {"a": 4.457, "c": 7.623}, "sites": [["Ba", "2d", "1/3", "2/3", 0.1967], ["H", "1a", 0, 0, 0], ["H", "2d", "1/3", "2/3", 0.8481], ["Br", "1b", 0, 0, 0.5]], "relaxed_in": "r²SCAN", "starting_structure": "a measured one from the Crystallography Open Database", "slab": {"atoms": 36, "thickness_A": 22.9, "surface_cell": {"a": 4.46, "b": 7.72, "gamma": 90.0}}}, "values": {"surface_energy_J_per_m2": 0.42, "ionisation_energy_eV": 4.97, "electron_affinity_eV": 2.32, "ionisation_energy_hse06_eV": 5.26, "electron_affinity_hse06_eV": 2.17, "gap_at_face_eV": 2.53, "empty_surface_states_below_conduction_bottom_eV": 0.12, "tensile_surface_stress_averaged_over_directions_N_per_m": -0.2, "outer_atoms_move_out_from_slab_middle_A": {"Br": -0.21}}, "ground_state": {"method": "r²SCAN", "program": "dft", "energy_above_hull_meV_per_atom": 0, "magnetic_order": "none"}, "run_times": {"this_property": ["The learned potential PET-OMat, first guess at the structure, which DFT may not use (6 atoms): 7 s on 4 vCPUs (Intel Xeon).", "The learned potential PET-OMat, screening and relaxations of candidate slabs, 3 runs (at most 128 atoms): from 27 s (1 face) to 3.1 min (12 faces) on 16 vCPUs, summing to 4.2 min.", "r²SCAN relaxation in a fixed cell (60 atoms, 4 k-points, cell with vacuum, 6 steps): 47 s on 4 vCPUs (AMD EPYC 9R45).", "r²SCAN relaxation in a fixed cell, 5 runs (cell with vacuum): from 6 s (24 atoms, 12 k-points, 4 steps) to 66 s (84 atoms, 4 k-points, 4 steps) on 16 vCPUs, summing to 2.8 min.", "r²SCAN single point, 7 runs (cell with vacuum): from 16 s (48 atoms, 9 k-points) to 49 s (60 atoms, 9 k-points) on 16 vCPUs (Intel Xeon), summing to 3.8 min.", "r²SCAN single point, 5 runs: from 9 s (12 atoms, 60 k-points) to 34 s (24 atoms, 15 k-points, cell with vacuum) on 4 vCPUs, summing to 1.7 min.", "r²SCAN single point with band energies, 3 runs (cell with vacuum): from 27 s (36 atoms, 15 k-points, bands at 26 k-points) to 2.1 min (84 atoms, 9 k-points, bands at 20 k-points) on 16 vCPUs (Intel Xeon), summing to 4.4 min.", "r²SCAN single point with band energies (6 atoms, 75 k-points, bands at 1 k-point): 5 s on 4 vCPUs (Intel Xeon).", "HSE06 single point with band energies (6 atoms, 75 k-points, bands at 3 k-points): 9 s on 16 vCPUs (AMD EPYC).", "HSE06 single point, 3 runs (cell with vacuum): from 23 s (24 atoms, 6 k-points) to 66 s (48 atoms, 4 k-points) on 16 vCPUs, summing to 2.2 min.", "Together these used 4.8 vCPU-hours.", "These runs were for 3 cuts of its faces together."]}}